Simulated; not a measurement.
{"formula": "ZrTiGa", "space_group": "P4/nmm", "property": "electric field gradients and quadrupole couplings", "method": {"name": "r²SCAN", "program": "dft", "known_error": "In our tests on 74 crystals, none a known magnet or with a U, 83 quadrupole couplings lay typically 10% from the measured ones, but small ones can be far off, and in four salts with nearly degenerate d orbitals Fe's Mössbauer splittings were mostly 1.6 to 3 times too large."}, "notes": ["The gradients are for atoms at rest. Vzz is the tensor's principal value of largest size. A coupling is the size of eQVzz/h, for the isotope's tabulated quadrupole moment Q (Stone, IAEA, INDC(NDS)-0833, 2021).", "The gradients are those of the magnetic state, whose order, uneven filling of the orbitals or slight distortion can give a site a gradient or an asymmetry that the structure's symmetry forbids. Where it makes a site's atoms differ, the largest is given. An NQR line leaves out the hyperfine field of that order, which would split it.", "The remaining notes are on the crystal's structure and ground state.", "r²SCAN can give a metal moments that are too large, or that the real one lacks, and can choose the wrong order."], "caution": "Some of these results are doubtful; see the notes after them.", "values": {"sites": {"Zr": {"Vzz_1e21_V_per_m2": -3.37, "asymmetry": 0.0, "isotope": "91Zr", "quadrupole_coupling_size_MHz": 14.3, "highest_NQR_line_MHz": 4.3}, "Ti": {"Vzz_1e21_V_per_m2": -2.78, "asymmetry": 0.0, "isotope": "49Ti", "quadrupole_coupling_size_MHz": 16.6, "highest_NQR_line_MHz": 3.55}, "Ga": {"Vzz_1e21_V_per_m2": -2.08, "asymmetry": 0.0, "Vzz_axis": "along c (towards a neighbouring Zr)", "isotope": "69Ga", "quadrupole_coupling_size_MHz": 8.6, "highest_NQR_line_MHz": 4.3}}}, "structure": {"origin_choice": 2, "cell": {"a": 3.877, "c": 7.467}, "sites": [["Zr", "2c", 0.25, 0.25, 0.3528], ["Ti", "2a", 0.75, 0.25, 0], ["Ga", "2c", 0.25, 0.25, 0.7364]], "relaxed_in": "r²SCAN", "starting_structure": "a calculated one from the Alexandria database"}, "ground_state": {"method": "r²SCAN", "program": "dft", "energy_above_hull_meV_per_atom": 0, "magnetic_order": "ferromagnetic", "kind_of_order_is_decided_in_this_method": false}, "notes_on_the_results": {"notes": ["By Löwdin's projections, Ga's p orbital along the axis of Vzz holds 1.01 electrons, and the two across it 0.91 each on average. These counts move charge from anions to cations, so they compare only between sites with like neighbours, and to about 0.03 electron. In our tests an imbalance of under 0.2 electron followed the gradient poorly.", "At Zr and Ti, a coarser mesh of k-points may change the gradient by up to a quarter, or by 0.04 × 10²¹ V/m² where it is small.", "The remaining notes are on the crystal's structure and ground state.", "The magnetic order is undecided, since the lowest states are too close to rank with confidence."]}, "run_times": {"this_property": ["r²SCAN single point with electric field gradients, 2 runs (6 atoms, spin-polarised): 31 s (1,536 k-points) and 53 s (3,584 k-points) on 16 vCPUs (AMD EPYC).", "r²SCAN single point (6 atoms, 1,024 k-points, spin-polarised): 65 s on 4 vCPUs (AMD EPYC).", "Together these used 27 vCPU-minutes."]}}